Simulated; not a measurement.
{"fragment": "Ru(chd)(CO)2", "formula": "RuC8H8O2", "abbreviations": {"chd": "1,3-cyclohexadiene, C6H8"}, "face": "RuAl(110)", "about": "Part of a network of reactions for the thermal atomic layer deposition of RuAl on itself. The slab was cut from the crystal at rev-vdW-DF2's lattice (a = 2.993 Å), and is 6.3 Å thick, with its lowest 50% of atoms held and Al and Ru outermost. In rev-vdW-DF2 its surface energy is 42% above that of the lowest face that was tried, (100), at chemical potentials midway between those of the film's equilibria with its two neighbouring solids. In rev-vdW-DF2's tests of this slab with Cl, CO and an adatom, a finer k-mesh than the energies' moved an energy of adsorption by up to 0.007 eV (0.4%), a wider cell (where the site was the same) by 0.01 eV (0.6%), and more held layers by 0.05 eV (2.7%), where the percentages are of those energies' mean size. The clean slab has no moment in rev-vdW-DF2, but r²SCAN+rVV10 has a magnetic state that is 1 meV an atom lower, which isn't used.", "method": "Plane-wave PAW DFT. rev-vdW-DF2 made the structures and vibrations, from starts that learned potentials proposed, and r²SCAN+rVV10, optB88-vdW and RPBE are single points on those structures. optB88-vdW is close kin to rev-vdW-DF2, so their agreement shows little, and RPBE has no dispersion, so it binds large fragments too weakly. A star marks what is adsorbed. Each fragment is alone in its cell on a clean face, where a film that grows is crowded and rough. Energies are electronic, with no zero-point energy unless they say so. The slab is Al56Ru56, with its lowest 56 atoms held, in a cell of 1.77 nm² by 25 Å, with a dipole correction. Its k-mesh is 2×2 shifted for structures and 3×3 shifted for energies, which are extrapolated from a Gaussian smearing of 0.2 eV. Each energy had a search for lower electronic states. rev-vdW-DF2's also tested for a magnet, and the other methods have spin only where it found one. Free molecules and solids were relaxed in rev-vdW-DF2 too, in cells and meshes of their own, and each method has one cutoff for them and the slab. Atoms count as bonded within 1.22 times the sum of their covalent radii plus 0.1 Å, and hollows of different stacking aren't told apart. Wavenumbers are with the slab held still, so by the reduced mass the stretch of a bond to one of its atoms is too low, by up to about half where that atom is much the lighter.", "search": "The learned potential PET-MAD relaxed 112 starts, which were made by docking it at random sites. It then tried 96 changes to the lowest. Another learned potential relaxed 144 more starts. DFT relaxed 4 of the proposed structures.", "known_errors": ["Against 9 binding energies of H, O and small molecules on Ru, Rh and Ir, derived from measurements, the mean absolute error was 0.33 eV (29% of the mean size) in rev-vdW-DF2, 0.49 (43%) in r²SCAN+rVV10, 0.33 (29%) in optB88-vdW and 0.29 (25%) in RPBE. In rev-vdW-DF2, all of them were too strong. RPBE's error is mostly that of NH₃ and two alkanes, which it binds too weakly or not at all. In rev-vdW-DF2, 7 differences between them of over 0.2 eV (0.61 on average) were 25% off, and 100% had the right sign. So rev-vdW-DF2 missed our pass mark (0.2 eV and 25%, with differences under 50% off and 85% right in sign). Trends between faces are barely tested. No measured case had a halogen, a precursor or a large ligand, or was on Mo or a compound.", "In all 26 whole reactions that were checked against tabulated enthalpies (of metal halides, carbonyls and RuO₄), all four methods put the way from the gaseous precursor to the film too far uphill, by a mean 1.6 to 1.9 eV a molecule (47% to 57% of the mean size). Their spread doesn't show this error, and how it's shared among the steps is unknown.", "A random 75 early fragments were searched again, about three times as hard and from another seed. In rev-vdW-DF2 that found a state over 0.1 eV lower (3% of a mean formation energy) in 6 of them, by at most 0.8 eV. The larger ones among them had had about 50 to 65 starts on PET-MAD, where later ones have 112."], "first_starts_that_became_something_else_on_PET-MAD": {"Ru(chd)(CO)* + CO*": 14, "Ru(cyclo[CCHCH2CH2CHCH])(CO)2* + H*": 7, "Ru([O][C]12[CH][CH][CH2][CH2][CH]1[CH]2)(CO)*": 1, "Ru(cyclo[CCHCH2CH2CHCH])(CO)* + CO* + H*": 1, "others": 3}, "formation_energy_eV": {"reaction": "Ru(solid) + 8 CH4(g) + 2 H2O(g) → Ru(chd)(CO)2* + 14 H2(g)", "rev-vdW-DF2": 7.06, "r²SCAN+rVV10": 8.06, "optB88-vdW": 6.89, "RPBE": 9.79, "range": "2.90 eV, 36% of their mean size (1.17 eV without RPBE)", "signs": "agree"}, "in_rev-vdW-DF2": {"bonded": "Ru to 1 Al and 2 Ru; C to 1 Ru (×2)", "bonds_to_the_slab_Å": {"Ru1–Al(s)": [2.51], "Ru1–Ru(s)": [2.71, 2.71], "C16–Ru(s)": [1.96], "C18–Ru(s)": [1.97]}, "own_bonds_Å": {"Ru1–C2": 2.19, "Ru1–C4": 2.19, "C2–C4": 1.42, "Ru1–C6": 2.25, "C4–C6": 1.42, "C6–C8": 1.51, "C8–C11": 1.53, "Ru1–C14": 2.25, "C2–C14": 1.43, "C11–C14": 1.51, "Ru1–C16": 2.16, "C16–O17": 1.19, "Ru1–C18": 2.15, "C18–O19": 1.19}, "bader_charge_e": -0.8, "bader_charges_e": {"Ru1": 0.15, "C2": -0.08, "C4": -0.08, "C6": -0.1, "C8": 0.05, "C11": 0.05, "C14": -0.1, "C16": 0.7, "O17": -1.12, "C18": 0.69, "O19": -1.12}, "work_function_eV": {"clean": 4.91, "with_it": 4.66}, "d_band_centre_of_the_bonded_atoms_when_clean_eV": -0.83, "largest_move_of_a_slab_atom_Å": 0.17, "wavenumbers_cm-1": "44 51 65 75 103 119 153 177 183 217 241 266 273 326 327 365 395 407 421 448 454 527 544 593 735 811 831 848 875 913 928 962 987 990 1064 1088 1109 1132 1151 1244 1275 1318 1355 1366 1382 1428 1437 1755 1761 2583 2588 2906 2920 3034 3035 3096 3107", "poses_and_their_eV_above_it_on_the_structures_mesh": [["Ru to 1 Al and 2 Ru; C to 1 Ru (×2)", 0.0], ["Ru to 2 Al and 2 Ru; C to 1 Ru; H to 1 Ru; C to 1 Al and 2 Ru (×2); O to 1 Ru (×2)", 0.04], ["Ru to 2 Al and 2 Ru; C to 1 Al and 2 Ru (×2); O to 1 Ru (×2)", 0.04]], "structure_Å": "Ru1 0.00 0.00 2.17; C2 -0.24 -0.88 4.15; H3 -1.14 -0.62 4.72; C4 0.92 -0.06 4.15; H5 0.96 0.87 4.72; C6 1.93 -0.45 3.23; H7 2.75 0.26 3.06; C8 2.29 -1.90 3.05; H9 2.86 -2.03 2.08; H10 3.01 -2.21 3.83; C11 1.04 -2.79 3.05; H12 1.10 -3.56 3.83; H13 0.97 -3.37 2.09; C14 -0.21 -1.97 3.23; H15 -1.15 -2.51 3.06; C16 0.88 1.97 2.06; O17 1.26 2.67 2.94; C18 -2.14 -0.20 2.06; O19 -2.93 -0.34 2.93; Al(s) 0.71 -1.00 -0.02; Ru(s) 0.67 1.66 0.13; Ru(s) -1.79 -0.07 0.13"}, "run_times": ["a search for a fragment's poses with the learned potential PET-MAD (131 atoms): 1,246 s on 16 vCPUs (AMD EPYC).", "relaxations with a learned potential, and not DFT (131 atoms): 56 s on one shared H100.", "rev-vdW-DF2 relaxation of a slab, 5 runs (112 to 131 atoms): 59 to 2,912 s each on 16 vCPUs (AMD EPYC, Intel Xeon).", "rev-vdW-DF2 single point on a slab, with a search for lower electronic states, 4 runs (112 to 131 atoms): 43 to 1,091 s each on 16 vCPUs (AMD EPYC, Intel Xeon).", "r²SCAN+rVV10 single point on a slab, with a search for lower electronic states, 2 runs (112 to 131 atoms): 177 to 536 s each on 16 vCPUs (AMD EPYC, Intel Xeon).", "optB88-vdW single point on a slab, with a search for lower electronic states, 2 runs (112 to 131 atoms): 84 to 302 s each on 16 vCPUs (AMD EPYC, Intel Xeon).", "RPBE single point on a slab, with a search for lower electronic states, 2 runs (112 to 131 atoms): 67 to 69 s each on 16 vCPUs (AMD EPYC).", "rev-vdW-DF2 force constants of an adsorbate by finite differences in the DFT code, 4 runs (131 atoms): 800 to 1,691 s each on 16 vCPUs (AMD EPYC, Intel Xeon)."]}